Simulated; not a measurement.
{"formula": "NbSe2Cl2", "space_group": "P-1", "property": "point defect", "of": {"defect": "F on Cl's site", "site": ["Cl", "2i", 0.1594, 0.9871, 0.7836]}, "method": {"name": "r²SCAN+rVV10 supercell at one k-point, searched from several starting structures in PBEsol, corrected for its size, and set against HSE06's band edges", "program": "VASP 6.6.1, with our DFT code for the band edges and the permittivity, and pydefect 0.10.1 for the correction", "known_error": "This sort of defect wasn't checked systematically, but donors' levels deeper than 0.1 eV were 0.4 eV from measured ones on average, and anion vacancies' 0.6 eV; formation energies were 0.5 eV off for Schottky and Frenkel pairs, nearly all in halides, and a like calculation of neutral oxygen vacancies was 0.8 eV off."}, "notes": ["Charges from +2 to −2 were calculated, in a supercell of 50 atoms whose images lie 10.3 Å apart. There, at one mean-value k-point, away from Γ, VASP relaxed 19 defect structures with PBEsol, and then, with r²SCAN+rVV10, the best at each charge that the defect held. A relaxation stops, often at its first step in the second functional, once it is predicted to gain under 4 meV more in the first or 8 meV in the second, and that gain is counted. One that runs out of steps may have up to 50 meV left. The size correction (after Kumagai and Oba) uses a static permittivity of 4.8 to 8.5 by axis. Of two sites it is on the one that is lowest at a charge of 0, by 0.01 eV in PBEsol. Its other charges were started only there, and on another site its levels may differ.", "Cl₂ and F₂ are taken as no richer than at 1000 K and 1 bar, and all else is at 0 K.", "The remaining notes are on the crystal's structure and ground state.", "The gap in r²SCAN+rVV10 is typically 20 to 30% too narrow, by our tests."], "caution": "Some of these results are doubtful; see the notes after them.", "structure": {"cell": {"a": 6.346, "b": 6.54, "c": 7.294, "alpha": 66.94, "beta": 68.6, "gamma": 60.99}, "sites": [["Nb", "2i", 0.128, 0.2427, -0.0001], ["Se", "2i", 0.0837, 0.6048, 0.6672], ["Se", "2i", 0.2684, 0.4539, 0.1455], ["Cl", "2i", 0.1594, 0.9871, 0.7836], ["Cl", "2i", 0.4229, 0.8534, 0.2175]], "relaxed_in": "r²SCAN+rVV10", "starting_structure": "a measured one from the Crystallography Open Database"}, "values": {"host_band_gap_eV": 1.88, "stable_charges": [1, 0], "further_charges_may_be_stable": true, "transition_levels": [{"charges": "+1/0", "above_valence_band_eV": 0.16, "below_conduction_band_eV": 1.72}], "formation_energy_with_fermi_level_at_valence_band_top_eV": {"+1": 0.39, "0": 0.55}, "formation_energy_with_fermi_level_in_mid_gap_eV": 0.55, "growth_for_these_energies": {"favours_the_defect": "most", "chemical_potentials_from_elements_at_0_K_eV": {"F": -3.44, "Cl": -1.35}, "in_equilibrium_with": ["solid NbSe₃ from the Materials Project", "solid Nb₃Se₁₀Cl₃ from the Materials Project", "solid NbF₅ from the Materials Project"]}, "unpaired_electrons": {"+1": 1, "0": 0}}, "ground_state": {"method": "r²SCAN+rVV10", "program": "our DFT code", "energy_above_hull_meV_per_atom": 0, "magnetic_order": "none"}, "notes_on_the_results": {"notes": ["Aligned by the mean electrostatic potential, HSE06's valence-band top lies 0.35 eV below r²SCAN+rVV10's, and its conduction-band bottom 0.36 eV above r²SCAN+rVV10's, whose gap is 1.16 eV with the supercell's settings. Unless it is said below, a deep level stays put while those edges move, so its depth changes by that edge's shift.", "At a charge of 0, it has 2 Nb at 2.20 to 2.28 Å and 1 Cl at 2.75 Å, where Cl had 2 Nb at 2.61 Å and 1 Cl at 3.08 Å, and lies 0.5 Å off the site. At a charge of −1, with one unpaired electron and 86% of the atoms' spin on four Se, it has 2 Nb at 2.21 to 2.25 Å and 1 Cl at 2.75 Å, where Cl had 2 Nb at 2.61 Å and 1 Cl at 3.08 Å, and lies 0.6 Å off the site. At a charge of +1, with one unpaired electron and 86% of the atoms' spin on four Nb, it has 2 Nb at 2.19 to 2.24 Å and 1 Cl at 2.73 Å, where Cl had 2 Nb at 2.61 Å and 1 Cl at 3.08 Å, and lies 0.6 Å off the site. At a charge of −2, with two unpaired electrons and 89% of the atoms' spin on eight Se, it has 2 Nb at 2.23 Å and 1 Cl at 2.74 Å, where Cl had 2 Nb at 2.61 Å and 1 Cl at 3.08 Å, and lies 0.6 Å off the site.", "The following capture's numbers are only for information, and aren't settled, since the energy of one of its two charges isn't. At a charge of −1 the defect can capture a hole from the valence-band top, which frees 1.56 eV. The atoms then move, by 2.8 amu^½ Å in mass-weighted distance, and give 0.51 eV to phonons, so the emission peaks at 1.06 eV. Of that relaxation, 0.05 eV is the correction for the cell's size, mostly for the ions' polarisation beyond it. The motion and its forces are only those within the cell. By the forces that set off that motion, the phonons' mean energy is 28 meV, and so the Huang–Rhys factor is 18. That makes the band 0.28 eV wide at half its height in the cold, and 0.40 eV at 300 K. The two states' parabolas cross 0.55 eV up, which is the classical barrier to capture without light. Any error in HSE06's gap passes into these energies.", "The spin isn't settled, since with no unpaired electrons the charge of −2 lies only about 0.14 eV higher than with two.", "At a charge of −2 the last electron lies on the host, is repelled by the defect, and is bound by less than the conduction-band bottom moves from r²SCAN to HSE06, so that charge isn't counted. At a charge of −1, but for the move of the conduction-band bottom to HSE06's, electrons are bound hardly more deeply than in the perfect crystal, if at all, and may lie on the host. So that charge isn't counted. Whether a charge more negative than 0 is stable isn't known, since that turns on an energy that this method can't give.", "These numbers aren't settled, and are only for information. With the Fermi level at the valence-band top, the formation energy came out at 2.11 eV at a charge of −1 and 3.69 eV at −2. Counted from the valence-band top, the runs put the level (0/−1) at 1.56 eV and the level (−1/−2) at 1.57 eV.", "The level (+1/0) lies inside r²SCAN's own valence band, and would leave the gap if it moved with that edge to HSE06's. Each charge's spin was chosen at a k-point that splits degenerate levels, and in PBEsol unless another came close there, so a higher one may be the true one. An electron that might trap itself beside it wasn't sought. Only the nearest neighbours are listed, so longer bonds may be left out."]}, "run_times": {"this_property": ["Our DFT code, r²SCAN single point, 2 runs (10 atoms): 7 s (48 k-points) and 22 s (180 k-points) on 4 vCPUs.", "Our DFT code, r²SCAN single point with band energies, 4 runs (10 atoms): from 10 s (100 k-points, bands at 4 k-points) to 38 s (48 k-points, bands at 190 k-points) on 4 vCPUs (Intel Xeon), summing to 90 s.", "Our DFT code, HSE06 single point with band energies (10 atoms, 72 k-points, bands at 3 k-points): 4.8 min on 16 vCPUs (Intel Xeon Platinum 8259CL).", "Our DFT code, r²SCAN DFPT Γ-point phonons, permittivity and Born charges with their ground state (10 atoms, 100 k-points, further k-points of its own for the field's response): 57 s on 16 vCPUs (AMD EPYC).", "pydefect, finite-size charge corrections, 20 runs: 2 to 4 s each on 4 vCPUs, summing to 45 s.", "Its runs, timed or not, include those on the perfect crystal, and any on an element, but not those behind its hull of competing phases."]}}